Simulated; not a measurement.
{"formula": "Y4Ru3Pt", "space_group": "P4/mmm", "property": "electric field gradients and quadrupole couplings", "method": {"name": "r²SCAN", "program": "dft", "known_error": "These runs use's own PAW data, which differ from the ground state's."}, "notes": ["The gradients are for atoms at rest. Vzz is the tensor's principal value of largest size. A coupling is the size of eQVzz/h, for the isotope's tabulated quadrupole moment Q (Stone, IAEA, INDC(NDS)-0833, 2021). A site's number counts its element's sites in the structure's order.", "Spin–orbit coupling is left out, which can move the gradients at and beside Pt. In our tests it moved some heavy elements' by next to nothing, and Bi's in Bi₂Se₃ by over half.", "We haven't compared a gradient at Pt with measurement, so the known error doesn't cover it."], "caution": "Some of these results are doubtful; see the notes after them.", "structure": {"cell": {"a": 4.823, "c": 6.827}, "sites": [["Y", "4i", 0, 0.5, 0.2458], ["Ru", "1a", 0, 0, 0], ["Ru", "1b", 0, 0, 0.5], ["Ru", "1c", 0.5, 0.5, 0], ["Pt", "1d", 0.5, 0.5, 0.5]], "relaxed_in": "r²SCAN", "starting_structure": "a calculated one from the Alexandria database"}, "values": {"sites": {"Y": {"Vzz_1e21_V_per_m2": 0.36, "asymmetry": 0.24}, "Ru1": {"Vzz_1e21_V_per_m2": -0.05, "asymmetry": 0.0, "isotope": "101Ru", "quadrupole_coupling_size_MHz": 0.518, "highest_NQR_line_MHz": 0.155}, "Ru2": {"Vzz_1e21_V_per_m2": -3.85, "asymmetry": 0.0, "isotope": "101Ru", "quadrupole_coupling_size_MHz": 42.8, "highest_NQR_line_MHz": 12.8}, "Ru3": {"Vzz_1e21_V_per_m2": 4.76, "asymmetry": 0.0, "isotope": "101Ru", "quadrupole_coupling_size_MHz": 52.9, "highest_NQR_line_MHz": 15.9}, "Pt": {"Vzz_1e21_V_per_m2": 2.24, "asymmetry": 0.0, "Vzz_axis": "along c"}}}, "ground_state": {"method": "r²SCAN", "program": "dft", "energy_above_hull_meV_per_atom": 21, "magnetic_order": "none"}, "notes_on_the_results": {"notes": ["By Löwdin's projections in the DFT code, Pt's d orbitals hold 8.99 electrons, and dxy + dx²−y² − (dxz + dyz)/2 − dz² is +0.01, with z along the axis of Vzz. These counts move charge from anions to cations, so they compare only between sites with like neighbours, and to about 0.03 electron. A positive imbalance makes Vzz more positive, but uneven p orbitals, which aren't counted, often outweigh it.", "The gradient at Pt is what is left of large parts that cancel.", "At Y, Ru1, Ru2 and Ru3, a coarser mesh of k-points may change the gradient by up to a quarter, or by 0.04 × 10²¹ V/m² where it is small.", "The remaining notes are on the crystal's structure and ground state.", "Another structure of this formula, one built by analogy with a form of Ru₃PtGa₄, in space group Pmmm, lies 6 meV per atom below the crystal."]}, "run_times": {"this_property": ["r²SCAN single point with electric field gradients (8 atoms, 2,592 k-points): 97 s on 4 vCPUs (Intel Xeon).", "r²SCAN single point with electric field gradients on a coarser k-mesh as a check (8 atoms, 1,210 k-points): 78 s on 4 vCPUs (Intel Xeon).", "r²SCAN single point (8 atoms, 500 k-points): 21 s on 4 vCPUs (AMD EPYC).", "Together these used 13 vCPU-minutes."]}}